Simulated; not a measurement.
{"formula": "Li3CrO4Cl", "space_group": "P4/nmm", "property": "electric field gradients and quadrupole couplings", "method": {"name": "r²SCAN", "program": "dft", "known_error": "In our tests on 74 crystals, 83 quadrupole couplings of various elements lay typically 10% from the measured ones, and within 25% four times in five, though small ones can be far off."}, "notes": ["The gradients are for atoms at rest. Vzz is the tensor's principal value of largest size. A coupling is the size of eQVzz/h, for the isotope's tabulated quadrupole moment Q (Stone, IAEA, INDC(NDS)-0833, 2021). A site's number counts its element's sites in the structure's order.", "The remaining notes are on the crystal's structure and ground state.", "In a chromate or an alkali metal's vanadate, the gap in r²SCAN can be too wide, as four were by 15 to 23% in our tests."], "values": {"sites": {"Li1": {"Vzz_1e21_V_per_m2": 0.101, "asymmetry": 0.0, "isotope": "7Li", "quadrupole_coupling_size_MHz": 0.098, "highest_NQR_line_MHz": 0.049}, "Li2": {"Vzz_1e21_V_per_m2": 0.066, "asymmetry": 0.76, "isotope": "7Li", "quadrupole_coupling_size_MHz": 0.063, "highest_NQR_line_MHz": 0.035}, "Cr": {"Vzz_1e21_V_per_m2": -2.19, "asymmetry": 0.0, "isotope": "53Cr", "quadrupole_coupling_size_MHz": 7.96, "highest_NQR_line_MHz": 3.98}, "Cl": {"Vzz_1e21_V_per_m2": -1.38, "asymmetry": 0.0, "Vzz_axis": "along c (towards a neighbouring Li)", "isotope": "35Cl", "quadrupole_coupling_size_MHz": 2.73, "highest_NQR_line_MHz": 1.37}, "O": {"Vzz_1e21_V_per_m2": 3.83, "asymmetry": 0.37, "isotope": "17O", "quadrupole_coupling_size_MHz": 2.37, "highest_NQR_line_MHz": 0.693}}}, "structure": {"origin_choice": 2, "cell": {"a": 6.71, "c": 4.783}, "sites": [["Li", "2c", 0.25, 0.25, 0.3452], ["Li", "4d", 0, 0, 0], ["Cr", "2b", 0.75, 0.25, 0.5], ["Cl", "2c", 0.25, 0.25, 0.8252], ["O", "8i", 0.25, 0.5548, 0.2924]], "relaxed_in": "r²SCAN", "starting_structure": "a calculated one from the Materials Project"}, "ground_state": {"method": "r²SCAN", "program": "dft", "energy_above_hull_meV_per_atom": 15, "magnetic_order": "none"}, "notes_on_the_results": {"notes": ["By Löwdin's projections, Cl's p orbital along the axis of Vzz holds 1.91 electrons, and the two across it 1.91 each on average. These counts move charge from anions to cations, so they compare only between sites with like neighbours, and to about 0.03 electron. In our tests an imbalance of under 0.2 electron followed the gradient poorly."]}, "run_times": {"this_property": ["r²SCAN single point with electric field gradients (18 atoms, 180 k-points): 18 s on 4 vCPUs (Intel Xeon).", "r²SCAN single point (18 atoms, 180 k-points): 22 s on 4 vCPUs (Intel Xeon).", "Together these used 2.7 vCPU-minutes."]}}